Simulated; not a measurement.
{"formula": "Mn4Zn5", "space_group": "I4/mmm", "property": "altermagnetism and spin splitting", "method": {"name": "r²SCAN", "program": "The DFT code and BoltzTraP2 26.3.1", "known_error": "Its classing of a given order agreed with a second analysis for all 137 antiferromagnets in our tests, and r²SCAN overstated the largest splitting by 40% in the one metal that we set against photoemission (Yang et al., arXiv:2405.12575)."}, "notes": ["In the calculated order, spins are opposed in all of the Mn–Mn pairs at 2.73 Å and in none at 2.75 Å. The real crystal's pattern can be another.", "The remaining notes are on the crystal's structure and ground state.", "r²SCAN can give a metal moments that are too large, or that the real one lacks, and can choose the wrong order.", "r²SCAN's large moments on Mn made several metals' volumes over 5% too large in our tests."], "values": {"is_altermagnet": true, "largest_spin_moment_within_a_sphere_μB": 3.74, "wave_type": "d", "mean_splitting_in_the_top_1_eV_of_filled_states_eV": 0.132, "mean_splitting_in_the_bottom_1_eV_of_empty_states_eV": 0.068, "largest_splitting_in_those_filled_states_eV": 0.902, "largest_spin_polarisation_of_a_current_percent": 8, "is_clearly_below_other_sorts_of_order": null, "best_other_order_less_best_altermagnet_meV_per_magnetic_atom": 25}, "structure": {"cell": {"a": 8.143, "c": 3.826}, "sites": [["Mn", "8i", 0.331, 0, 0], ["Zn", "2a", 0, 0, 0], ["Zn", "8h", 0.3348, 0.3348, 0]], "relaxed_in": "r²SCAN", "starting_structure": "a calculated one from the Alexandria database"}, "ground_state": {"method": "r²SCAN", "program": "dft", "energy_above_hull_meV_per_atom": 20, "magnetic_order": "antiferromagnetic"}, "notes_on_the_results": {"notes": ["It is an altermagnet, of d-wave type. No translation or inversion takes one spin's atoms to the other's, but a fourfold rotation does. So the two spins' bands are split, with a sign that changes across two surfaces through Γ. Of the orders that were searched, the best that isn't an altermagnet lies 25 meV per Mn higher. That compares the best order of each sort on the structure and k-points of the search's rougher runs, and so leaves out what each gains by relaxing. An order that alternates from cell to cell is no altermagnet. For each of the 3 distinct ways to double the cell, the one that is most like this order was also run, with no atom moved from this order's own relaxed structure. The lowest of those, which alternates across the (100) planes, lies 62 meV per Mn higher. The energy that is given for the best other order counts the lowest of the doubled cells too.", "The splittings leave out spin–orbit coupling, and are between each band and the same band of the other spin at its k-point. A mean splitting is over a mesh of 1,009 k-points that is skewed to keep off the planes where symmetry allows no splitting. The largest splitting found in the top 1 eV of the filled states is 0.90 eV, between −1.13 and −0.23 eV from the Fermi level, at a point near k = (0.62, 0, 0.46). Bands are paired in order of energy, which understates a splitting where they cross. By BoltzTraP2, at 300 K and with one relaxation time for both spins, a current is polarised by up to 8%, one way along [0 1 0] and the other way along [1 0 0]. Here k is in the reciprocal axes of the conventional cell."]}, "run_times": {"this_property": ["r²SCAN single point with band energies (9 atoms, 648 k-points, bands at 504 k-points, spin-polarised): 30 s on 16 vCPUs (Intel Xeon).", "BoltzTraP2, band interpolation and Boltzmann transport for one spin (9 atoms, 6 bands, 259 irreducible k-points): 3 s on 16 vCPUs (AMD EPYC).", "r²SCAN single point (9 atoms, 360 k-points, spin-polarised): 32 s on 4 vCPUs (Intel Xeon).", "r²SCAN single point, 3 runs (18 atoms, 180 k-points, spin-polarised): 8 to 40 s each on 16 vCPUs (Intel Xeon), summing to 62 s.", "Together these used 27 vCPU-minutes."]}}